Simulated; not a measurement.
{"fragment": "CCNH2", "formula": "C2H2N", "face": "Co(0001)", "about": "Part of a network of reactions for the thermal atomic layer deposition of Co on itself. The slab was cut from the crystal at rev-vdW-DF2's lattice (a = 2.478, c = 4.003 Å), and is 6.0 Å thick, with its lowest 50% of atoms held. It's a magnet in rev-vdW-DF2, with up to 1.7 μB on an atom, and the learned potentials that proposed its structures take no spin. In rev-vdW-DF2's tests of this slab with Cl, CO and an adatom, a finer k-mesh than the energies' moved an energy of adsorption by up to 0.02 eV (1.2%), a wider cell (where the site was the same) by 0.01 eV (0.7%), and more held layers by 0.02 eV (0.9%), where the percentages are of those energies' mean size. r²SCAN+rVV10 makes the clean slab a stronger magnet than rev-vdW-DF2 does (1.80 μB an atom against 1.67), and can stand apart on it: counted from CH₄ and H₂, it puts a C atom 0.67 eV higher, against at most 0.13 on the pure metals without spin.", "method": "Plane-wave PAW DFT. rev-vdW-DF2 made the structures and vibrations, from starts that learned potentials proposed, and r²SCAN+rVV10, optB88-vdW and RPBE are single points on those structures. optB88-vdW is close kin to rev-vdW-DF2, so their agreement shows little, and RPBE has no dispersion, so it binds large fragments too weakly. A star marks what is adsorbed. Each fragment is alone in its cell on a clean face, where a film that grows is crowded and rough. Energies are electronic, with no zero-point energy unless they say so. The slab is Co64, with its lowest 32 atoms held, in a cell of 0.85 nm² by 22.5 Å, with a dipole correction. Its k-mesh is 2×2 shifted for structures and 3×3 shifted for energies, which are extrapolated from a Gaussian smearing of 0.2 eV. Each energy had a search for lower electronic states. rev-vdW-DF2's also tested for a magnet, and the other methods have spin only where it found one. Free molecules and solids were relaxed in rev-vdW-DF2 too, in cells and meshes of their own, and each method has one cutoff for them and the slab. Atoms count as bonded within 1.22 times the sum of their covalent radii plus 0.1 Å, and hollows of different stacking aren't told apart. Wavenumbers are with the slab held still, so by the reduced mass the stretch of a bond to one of its atoms is too low, by up to about half where that atom is much the lighter.", "search": "The learned potential PET-MAD relaxed 112 starts, which were made by docking it at random sites. It then tried 64 changes to the lowest. Another learned potential relaxed 144 more starts. DFT relaxed 5 of the proposed structures.", "known_errors": ["Against 9 binding energies of H, O and small molecules on Ru, Rh and Ir, derived from measurements, the mean absolute error was 0.33 eV (29% of the mean size) in rev-vdW-DF2, 0.49 (43%) in r²SCAN+rVV10, 0.33 (29%) in optB88-vdW and 0.29 (25%) in RPBE. In rev-vdW-DF2, all of them were too strong. RPBE's error is mostly that of NH₃ and two alkanes, which it binds too weakly or not at all. In rev-vdW-DF2, 7 differences between them of over 0.2 eV (0.61 on average) were 25% off, and 100% had the right sign. So rev-vdW-DF2 missed our pass mark (0.2 eV and 25%, with differences under 50% off and 85% right in sign). Trends between faces are barely tested. No measured case had a halogen, a precursor or a large ligand, or was on Mo or a compound.", "A random 75 early fragments were searched again, about three times as hard and from another seed. In rev-vdW-DF2 that found a state over 0.1 eV lower (3% of a mean formation energy) in 6 of them, by at most 0.8 eV. The larger ones among them had had about 50 to 65 starts on PET-MAD, where later ones have 112."], "formation_energy_eV": {"reaction": "2 CH4(g) + NH3(g) → CCNH2* + 4.5 H2(g)", "rev-vdW-DF2": 2.73, "r²SCAN+rVV10": 3.29, "optB88-vdW": 2.81, "RPBE": 3.87, "range": "1.14 eV, 36% of their mean size (0.56 eV without RPBE)", "signs": "agree"}, "in_rev-vdW-DF2": {"bonded": "C to 3 Co (×2)", "bonds_to_the_slab_Å": {"C1–Co(s)": [1.85, 1.9, 1.9], "C2–Co(s)": [2.03, 2.17, 2.18]}, "own_bonds_Å": {"C1–C2": 1.4, "C2–N3": 1.35, "N3–H4": 1.01, "N3–H5": 1.02}, "bader_charge_e": -0.68, "bader_charges_e": {"C1": -0.58, "C2": 0.2, "N3": -1.11, "H4": 0.41, "H5": 0.4}, "work_function_eV": {"clean": 5.21, "with_it": 4.29}, "d_band_centre_of_the_bonded_atoms_when_clean_eV": -1.39, "moment_of_the_cell_μB": {"clean": 106.89, "with_it": 104.75}, "largest_move_of_a_slab_atom_Å": 0.12, "wavenumbers_cm-1": "81 141 176 280 330 343 394 529 609 1020 1129 1390 1572 3440 3575", "poses_and_their_eV_above_it_on_the_structures_mesh": [["C to 3 Co (×2)", 0.0], ["C to 3 Co (×2)", 0.09], ["C to 3 Co; C to 1 Co", 0.11], ["C to 3 Co (×2); N to 1 Co", 0.21]], "structure_Å": "C1 0.00 0.00 1.16; C2 -1.16 0.66 1.58; N3 -1.55 0.87 2.86; H4 -2.42 1.34 3.07; H5 -0.99 0.52 3.64; Co(s) -1.26 -0.83 0.00; Co(s) 0.09 1.51 0.01; Co(s) 1.31 -0.76 0.10; Co(s) -2.36 1.36 0.10"}, "run_times": ["a search for a fragment's poses with the learned potential PET-MAD (69 atoms): 410 s on 16 vCPUs (Intel Xeon).", "relaxations with a learned potential, and not DFT (69 atoms): 24 s on one shared H100.", "rev-vdW-DF2 relaxation of a slab, 6 runs (64 to 69 atoms): 82 to 407 s each on 16 vCPUs (AMD EPYC, Intel Xeon).", "rev-vdW-DF2 single point on a slab, with a search for lower electronic states, 3 runs (64 to 69 atoms): 138 to 294 s each on 16 vCPUs (AMD EPYC, Intel Xeon).", "r²SCAN+rVV10 single point on a slab, with a search for lower electronic states, 2 runs (64 to 69 atoms): 241 to 627 s each on 16 vCPUs (AMD EPYC, Intel Xeon).", "optB88-vdW single point on a slab, with a search for lower electronic states, 2 runs (64 to 69 atoms): 277 to 413 s each on 16 vCPUs (AMD EPYC, Intel Xeon).", "RPBE single point on a slab, with a search for lower electronic states, 2 runs (64 to 69 atoms): 124 to 375 s each on 16 vCPUs (AMD EPYC, Intel Xeon).", "rev-vdW-DF2 force constants of an adsorbate by finite differences in the DFT code (69 atoms): 433 s on 16 vCPUs (AMD EPYC)."]}